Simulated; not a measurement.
{"material": "amorphous SiO₂/largely crystalline HfO₂ with an oxide layer of 75% Ge and 25% Sc", "family": "dipole layers between amorphous silica and largely crystalline hafnia", "design": {"dopant": "Ge", "codopant": "Sc", "share": 25}, "added_cations_1e14_per_cm2": {"Ge": 5.44, "Sc": 1.81}, "method": "Learned potentials made this structure. NEP89 quenched the two films, and PET-MAD relaxed them, and then, with every mass set to 25 u, melted the middle of the stack at 5000 K, held it at 3200 K for 4.5 ps, cooled it to 1400 K in 9 ps and then to 100 K, and relaxed it. r²SCAN at 500 eV (PAW, Γ point, dipole correction) then relaxed it for up to 12 steps, towards 0.12 eV/Å. Atoms tagged 0 stayed where the potentials put them, and those tagged 2 moved as one body. The undoped stacks' and crystalline oxides' values were calculated beforehand in the DFT code, with the same PAW files. A threshold shift is the vacuum step of a blank, which is the same stack with a layer of HfO₂, less this stack's.", "check_against_measurements": "This method missed its check: for six elements, differences between mean shifts were 0.32 V off, where 0.25 was allowed and predicting no change gives 0.44. That supports a large change's direction, and not its size. The other quantities are unchecked. No measured shift was compared for Ge. Measured with Sc alone, in other stacks: −0.05 V for a whole film of its oxide, with fixed charge taken out (Adachi et al., ECS Transactions 11(4), 157, 2007).", "limits": "There is no silicon channel, gate metal or fixed charge, and the layer was put at the interface by hand. The potentials have no explicit long-range electrostatics. PET-MAD's energies favour large dipoles more than r²SCAN's do, so it probably exaggerates differences between layers. The slab's free faces can set its gap. The melt's height is fixed by an assumed volume for each oxide, which the added thickness mostly repeats.", "note": "This is one small glass. Its step scatters from glass to glass by 0.6 to 1.2 V, depending on the layer, so only the mean of many is a prediction. A state's shares are as the DFT code divides it among the atoms, and another division would give other shares.", "zero_of_the_shifts": "The blank only adds HfO₂ to HfO₂, which should shift nothing, yet its vacuum step lies 0.26 ± 0.05 V from that of the stack with no layer, for an unknown cause. So the zero of these shifts is unsure by about that much, and those from the blank were mostly more negative than the measured ones. This layer's mean shift is negative from the blank and positive from the stack with no layer, so the calculation doesn't show which way it moves a threshold.", "threshold_shift_of_all_cells_V": {"mean": -0.176, "standard_error": 0.079, "cells": 125, "mean_from_the_stack_with_no_layer": 0.093}, "r2SCAN": {"vacuum_step_hafnia_less_silica_eV": -0.442, "slab_gap_eV": 3.461, "highest_filled_state_shares": {"O": 0.95, "Si": 0.0, "Hf": 0.05, "Sc": 0.0, "Ge": 0.0}, "lowest_empty_state_shares": {"O": 0.52, "Si": 0.04, "Hf": 0.1, "Sc": 0.11, "Ge": 0.22}, "threshold_shift_V": -1.203, "largest_force_left_eV_per_angstrom": 0.096, "dopants": {"Ge": {"effective_coordination_number": 4.15, "oxygen_bond_angstrom": 1.774, "share_of_its_oxygens_on_Si": 0.29, "share_of_its_oxygens_on_Hf": 0.62}, "Sc": {"effective_coordination_number": 4.05, "oxygen_bond_angstrom": 2.044, "share_of_its_oxygens_on_Si": 0.56, "share_of_its_oxygens_on_Hf": 0.44}}, "Si_O_Si_bridges": 40, "oxygens_on_one_Si": 16, "O_O_bonds": 0}, "structure_from_the_learned_potentials": {"cell_angstrom": [10.5, 10.5, 29.0], "elements": "O O O O O O Si Si Si O O O Si O Si Si Si Si O O O O O Si O O O Si O O Si O O O Si O O O Si O O Si O O O O O Si Si O Si O O O O O Si O O Si O Si O Si Si Si O O Si O O O O Hf Hf O Hf Hf O O Hf O O O Hf O O O O O O O Hf O Hf O O O O O Hf Hf O O O Hf Hf Hf O Hf O Hf O O O Hf O Hf O O O O O Hf O O O O O Hf O O Hf O Hf O O O Hf O O Hf Hf O O O O O Sc Ge Sc Ge Ge Ge O O O Ge O O O O O O Ge O O", "tags": "11001100000011010001100001110101101101101100000100001011100001010101011112222112122221212122212121222122211211112112121221211112221211111111221211111111111111111111111", "positions_angstrom": [[3.242, 4.664, 10.376], [3.487, 4.024, 12.901], [2.245, 6.961, 5.988], [9.739, 0.756, 5.201], [10.054, 1.323, 10.317], [7.945, 10.231, 9.223], [4.377, 3.445, 6.769], [8.325, 4.834, 6.55], [2.793, 5.748, 6.916], [3.972, 4.904, 6.137], [1.731, 2.239, 8.84], [9.006, 8.667, 5.529], [5.615, 1.193, 11.626], [4.659, 8.605, 12.964], [6.05, 4.673, 8.778], [5.172, 2.648, 15.801], [5.438, 9.182, 6.606], [8.047, 7.608, 6.326], [8.058, 1.578, 6.972], [1.851, 2.531, 11.376], [3.427, 7.26, 10.919], [2.16, 9.079, 7.739], [0.265, 2.458, 6.778], [9.608, 6.411, 8.561], [4.755, 3.789, 8.33], [7.137, 3.964, 9.74], [6.768, 9.218, 17.79], [9.258, 10.349, 10.263], [3.973, 8.956, 5.93], [8.703, 3.913, 11.878], [6.451, 1.424, 6.85], [7.788, 6.417, 18.898], [3.704, 4.453, 18.174], [10.213, 9.863, 7.408], [9.947, 4.808, 11.146], [0.082, 3.831, 10.039], [1.187, 9.284, 5.331], [5.428, 5.954, 9.564], [3.255, 3.385, 11.408], [9.506, 5.06, 7.662], [9.485, 6.061, 10.194], [7.564, 9.468, 16.33], [5.422, 9.258, 8.249], [1.712, 4.614, 7.388], [3.032, 2.526, 6.656], [6.487, 8.022, 6.199], [5.645, 2.652, 6.138], [3.807, 6.126, 9.792], [9.346, 2.083, 6.112], [3.34, 6.514, 8.229], [2.411, 8.58, 6.203], [6.914, 4.845, 7.396], [5.711, 0.483, 13.059], [8.411, 7.38, 7.935], [0.053, 9.412, 9.808], [8.573, 9.989, 11.669], [0.776, 2.376, 10.141], [0.404, 7.352, 8.332], [8.251, 6.157, 5.613], [1.647, 2.975, 7.41], [6.047, 0.08, 6.046], [3.259, 7.961, 12.434], [5.942, 1.275, 8.383], [7.19, 3.613, 11.299], [10.173, 9.781, 5.787], [6.307, 10.356, 9.117], [8.738, 3.546, 5.628], [5.679, 10.416, 10.609], [0.667, 8.96, 8.352], [7.002, 2.038, 11.504], [2.134, 9.218, 12.398], [4.418, 2.233, 11.256], [8.531, 8.036, 13.524], [2.096, 4.491, 22.266], [9.094, 4.485, 22.272], [0.345, 0.349, 21.975], [0.35, 7.074, 23.368], [7.265, 8.201, 19.613], [10.466, 6.622, 18.583], [7.348, 5.6, 21.988], [4.672, 10.047, 14.618], [7.348, 0.351, 21.982], [5.599, 5.931, 23.799], [0.329, 3.071, 21.784], [3.846, 1.821, 23.367], [2.357, 5.847, 16.148], [2.095, 0.681, 23.785], [4.073, 9.565, 18.174], [5.593, 3.119, 23.752], [0.807, 9.557, 18.051], [2.105, 8.374, 23.731], [3.864, 8.323, 21.779], [0.341, 1.823, 23.367], [9.536, 1.924, 18.53], [3.854, 7.076, 23.367], [0.313, 4.247, 18.023], [9.1, 8.372, 23.745], [0.499, 9.13, 14.731], [2.1, 5.934, 23.791], [2.088, 3.121, 23.734], [5.6, 9.736, 22.263], [2.325, 0.288, 18.378], [9.096, 0.676, 23.792], [3.849, 0.351, 21.973], [5.604, 8.373, 23.742], [8.123, 2.21, 17.206], [3.75, 3.154, 19.683], [5.599, 4.485, 22.275], [1.176, 3.314, 14.614], [0.468, 8.37, 19.515], [8.916, 2.799, 15.205], [1.95, 5.433, 18.136], [5.591, 0.676, 23.79], [6.015, 3.351, 16.968], [2.013, 4.336, 20.103], [7.344, 1.822, 23.374], [8.721, 8.322, 16.279], [9.095, 9.735, 22.265], [4.24, 1.396, 18.845], [9.103, 5.929, 23.796], [3.854, 3.072, 21.786], [2.673, 0.69, 14.275], [3.852, 5.598, 21.982], [9.956, 2.834, 13.672], [2.199, 9.502, 20.177], [8.056, 4.345, 17.719], [10.367, 6.382, 14.942], [9.087, 3.119, 23.75], [7.342, 3.069, 21.789], [2.098, 9.74, 22.259], [5.513, 7.003, 19.658], [0.346, 5.597, 21.982], [3.949, 8.184, 19.699], [2.382, 7.12, 19.134], [0.252, 2.949, 19.639], [9.338, 4.433, 20.161], [5.692, 9.635, 20.101], [8.134, 0.447, 16.225], [4.045, 6.789, 15.588], [5.244, 6.399, 17.06], [0.344, 8.322, 21.782], [7.352, 7.076, 23.374], [6.076, 5.117, 18.3], [7.354, 8.32, 21.784], [5.215, 5.866, 14.29], [0.308, 4.847, 12.521], [0.154, 1.022, 13.295], [6.122, 4.544, 12.04], [7.208, 9.228, 12.879], [5.147, 4.387, 13.475], [1.402, 5.506, 14.225], [1.264, 10.19, 13.599], [2.288, 2.145, 15.35], [9.665, 7.948, 14.833], [5.835, 3.036, 14.34], [6.864, 1.277, 18.476], [5.492, 4.185, 20.041], [5.547, 0.18, 18.557], [3.701, 8.705, 15.609], [1.817, 1.412, 16.803], [9.088, 9.026, 20.006], [3.641, 3.206, 15.616], [1.905, 1.797, 19.627], [2.715, 6.859, 13.525], [9.24, 5.316, 18.623], [5.044, 1.034, 15.959], [6.536, 9.273, 15.026]]}, "structure_after_r2SCAN": {"cell_angstrom": [10.5, 10.5, 29.0], "elements": "O O O O O O Si Si Si O O O Si O Si Si Si Si O O O O O Si O O O Si O O Si O O O Si O O O Si O O Si O O O O O Si Si O Si O O O O O Si O O Si O Si O Si Si Si O O Si O O O O Hf Hf O Hf Hf O O Hf O O O Hf O O O O O O O Hf O Hf O O O O O Hf Hf O O O Hf Hf Hf O Hf O Hf O O O Hf O Hf O O O O O Hf O O O O O Hf O O Hf O Hf O O O Hf O O Hf Hf O O O O O Sc Ge Sc Ge Ge Ge O O O Ge O O O O O O Ge O O", "tags": "11001100000011010001100001110101101101101100000100001011100001010101011112222112122221212122212121222122211211112112121221211112221211111111221211111111111111111111111", "positions_angstrom": [[3.206, 4.737, 10.343], [3.535, 3.998, 12.822], [2.245, 6.961, 5.988], [9.739, 0.756, 5.201], [10.032, 1.331, 10.266], [7.948, 10.215, 9.179], [4.377, 3.445, 6.769], [8.325, 4.834, 6.55], [2.793, 5.748, 6.916], [3.972, 4.904, 6.137], [1.731, 2.239, 8.84], [9.006, 8.667, 5.529], [5.533, 1.245, 11.499], [4.847, 8.569, 12.883], [6.05, 4.673, 8.778], [5.234, 2.757, 15.716], [5.438, 9.182, 6.606], [8.047, 7.608, 6.326], [8.058, 1.578, 6.972], [1.822, 2.588, 11.348], [3.51, 7.365, 10.825], [2.16, 9.079, 7.739], [0.265, 2.458, 6.778], [9.608, 6.411, 8.561], [4.755, 3.789, 8.33], [7.171, 3.95, 9.684], [6.833, 9.422, 17.56], [9.238, 10.35, 10.254], [3.973, 8.956, 5.93], [8.719, 3.886, 11.82], [6.451, 1.424, 6.85], [7.901, 6.643, 18.643], [3.831, 4.686, 17.956], [10.213, 9.863, 7.408], [9.934, 4.824, 11.091], [0.057, 3.84, 9.982], [1.187, 9.284, 5.331], [5.448, 5.96, 9.552], [3.238, 3.423, 11.327], [9.506, 5.06, 7.662], [9.45, 6.082, 10.174], [7.634, 9.677, 16.122], [5.422, 9.258, 8.249], [1.712, 4.614, 7.388], [3.032, 2.526, 6.656], [6.487, 8.022, 6.199], [5.645, 2.652, 6.138], [3.83, 6.166, 9.77], [9.346, 2.083, 6.112], [3.34, 6.514, 8.229], [2.411, 8.58, 6.203], [6.914, 4.845, 7.396], [5.475, 0.615, 12.949], [8.411, 7.38, 7.935], [0.047, 9.415, 9.806], [8.522, 10.017, 11.64], [0.751, 2.386, 10.118], [0.404, 7.352, 8.332], [8.251, 6.157, 5.613], [1.647, 2.975, 7.41], [6.047, 0.08, 6.046], [3.389, 8.059, 12.337], [5.942, 1.275, 8.383], [7.207, 3.592, 11.24], [10.173, 9.781, 5.787], [6.318, 10.35, 9.098], [8.738, 3.546, 5.628], [5.667, 10.406, 10.573], [0.667, 8.96, 8.352], [6.959, 2.027, 11.426], [2.378, 9.402, 12.317], [4.382, 2.289, 11.022], [8.391, 7.951, 13.367], [2.209, 4.714, 22.012], [9.206, 4.708, 22.018], [0.457, 0.573, 21.72], [0.462, 7.298, 23.113], [7.376, 8.417, 19.377], [10.58, 6.815, 18.324], [7.46, 5.823, 21.733], [4.671, 10.219, 14.563], [7.46, 0.574, 21.727], [5.711, 6.154, 23.544], [0.441, 3.294, 21.529], [3.958, 2.045, 23.113], [2.44, 5.988, 15.941], [2.207, 0.905, 23.53], [4.148, 9.763, 17.922], [5.706, 3.342, 23.497], [0.904, 9.753, 17.816], [2.217, 8.598, 23.476], [3.976, 8.547, 21.524], [0.453, 2.046, 23.112], [9.64, 2.097, 18.352], [3.967, 7.3, 23.112], [0.415, 4.436, 17.767], [9.213, 8.595, 23.49], [0.493, 9.111, 14.378], [2.213, 6.158, 23.536], [2.2, 3.344, 23.479], [5.712, 9.959, 22.008], [2.412, 0.492, 18.2], [9.209, 0.9, 23.538], [3.961, 0.574, 21.718], [5.717, 8.596, 23.488], [8.209, 2.398, 17.064], [3.867, 3.37, 19.445], [5.712, 4.709, 22.02], [1.226, 3.474, 14.468], [0.575, 8.563, 19.263], [8.976, 2.977, 15.065], [2.041, 5.627, 17.943], [5.703, 0.899, 23.535], [6.076, 3.515, 16.835], [2.122, 4.561, 19.844], [7.456, 2.046, 23.12], [8.772, 8.522, 16.056], [9.208, 9.959, 22.01], [4.333, 1.604, 18.609], [9.215, 6.152, 23.542], [3.966, 3.295, 21.531], [2.703, 0.828, 14.199], [3.964, 5.822, 21.728], [10.01, 2.935, 13.547], [2.305, 9.714, 19.928], [8.135, 4.544, 17.489], [10.338, 6.46, 14.809], [9.199, 3.343, 23.495], [7.454, 3.292, 21.534], [2.21, 9.964, 22.004], [5.618, 7.201, 19.412], [0.458, 5.82, 21.727], [4.056, 8.383, 19.456], [2.481, 7.338, 18.886], [0.362, 3.162, 19.402], [9.454, 4.661, 19.908], [5.774, 9.837, 19.851], [8.19, 0.656, 16.017], [4.1, 6.935, 15.359], [5.323, 6.637, 16.824], [0.456, 8.545, 21.527], [7.464, 7.3, 23.119], [6.165, 5.358, 18.087], [7.466, 8.544, 21.529], [5.263, 5.909, 14.126], [0.305, 4.913, 12.435], [0.225, 1.117, 13.174], [6.142, 4.549, 11.938], [7.059, 9.166, 12.761], [5.181, 4.404, 13.382], [1.417, 5.644, 14.127], [1.342, 10.296, 13.466], [2.315, 2.315, 15.21], [9.613, 8.003, 14.602], [5.902, 3.074, 14.244], [6.972, 1.454, 18.318], [5.606, 4.402, 19.806], [5.628, 0.38, 18.303], [3.618, 8.833, 15.365], [1.809, 1.627, 16.664], [9.195, 9.219, 19.737], [3.712, 3.313, 15.494], [2.023, 2.023, 19.432], [2.769, 6.948, 13.362], [9.341, 5.521, 18.361], [5.11, 1.14, 15.932], [6.571, 9.461, 14.851]]}, "run_times": ["melt and quench of 2 cells with the learned potential PET-MAD, 64 runs (167 atoms): 2,068 to 11,118 s each on 4 vCPUs (AMD EPYC, Intel Xeon).", "r²SCAN relaxation, 128 runs (167 atoms): 99 to 1,210 s each on 16 vCPUs (AMD EPYC, Intel Xeon).", "HSE06 single point, 4 runs (167 atoms): 429 to 736 s each on 16 vCPUs (AMD EPYC)."]}